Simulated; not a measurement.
{"formula": "BaScPd2Ga2", "space_group": "P-3m1", "property": "optical response and colour of a metal", "method": {"name": "r²SCAN", "program": "dft", "known_error": "In our tests on 21 metals, its reflectance near 633 nm missed the measured one by 4 percentage points in the median, but by 19 to 28 in copper, TiN and AuAl₂, and in an earlier test by 38 in VN."}, "notes": ["The spectrum is that of independent particles, without local fields or spin–orbit coupling. The free electrons' damping isn't calculated, but taken as 0.1 eV. The transitions between bands are smeared by 0.1 eV, and their lifetimes, which would smooth peaks and dips, are left out.", "A reflectance is a flat surface's at normal incidence, and the colour is that of its mirror reflection in daylight. They and ε are means over polarisations. The film is free-standing and has that mean ε, and the sunlight is AM1.5G. The sphere is far smaller than the wavelength, and a value for a range is a mean over photon energy. The dip is the lowest clear local minimum from 390 to 750 nm, and its place is only rough.", "The lowest plasmon is taken as the first energy at which ε₁ rises through zero with an ε₂ under 2, or under 5 if that zero is sharp. The strongest peak of energy loss can lie far higher. Over 8 eV ε₁ often grazes zero, so the plasmon can be many eV wide, and another zero could have counted. Its energy hasn't been tested against measurement."], "structure": {"cell": {"a": 4.471, "c": 7.681}, "sites": [["Ba", "1a", 0, 0, 0], ["Sc", "1b", 0, 0, 0.5], ["Pd", "2d", "1/3", "2/3", 0.3257], ["Ga", "2d", "1/3", "2/3", 0.6796]], "relaxed_in": "r²SCAN", "starting_structure": "a calculated one from the Alexandria database"}, "values": {"unscreened_plasma_energy_of_free_electrons_eV": 3.82, "least_unscreened_plasma_energy_over_polarisations_eV": 2.3, "polarisation_of_plasmon_and_onset": "across c", "lowest_plasmon_eV": 11.32, "interband_onset_eV": null, "reflectance_percent": {"450 nm": 47, "550 nm": 45, "633 nm": 60, "650 nm": 61}, "permittivity_at_633_nm": {"ε1": -0.91, "ε2": 12}, "dip_in_reflectance": {"wavelength_nm": 550, "reflectance_percent": 45}, "interband_ε2": {"0.5 eV": 67, "0.75 eV": 35, "1 eV": 18, "1.25 eV": 19, "1.5 eV": 15, "2 eV": 12, "3 eV": 8.4, "5 eV": 6.1}, "plasmonic_quality_−ε1/ε2_at_633_nm": 0.08, "colour_CIELAB": {"L*": 75, "a*": 7, "b*": 1, "C*": 7}, "sunlight_absorbed_by_an_opaque_piece_percent": 42, "daylight_through_a_10_nm_film_percent": 35, "width_of_hyperbolic_range_eV": 0.07, "absorption_of_a_small_sphere_in_water_um2_per_um3": {"400 to 700 nm": 26, "700 to 1350 nm": 5.4}, "mean_interband_ε2_from_800_to_2500_nm": 27}, "ground_state": {"method": "r²SCAN", "program": "dft", "energy_above_hull_meV_per_atom": 5, "magnetic_order": "none"}, "notes_on_the_results": {"notes": ["The free electrons' plasma energy is 3.82 eV (4.4 across c and 2.3 along c). The plasmon is given for light polarised across c, where the crystal conducts best. That polarisation's ε₁ first rises through zero at 3.27 eV, but with an ε₂ of 5.4 that is too damped to count as a plasmon. The lowest zero that is sharp, or has little loss, is the plasmon at 11.32 eV. By axis, the lowest plasmons are: none under 8 eV (a zero at 3.27 eV is too damped) across c and 3.41 eV (a zero at 0.82 eV is too damped) along c.", "Up to 8 eV, the mean ε₂ of the transitions between bands has local peaks of 8.2 at 4.0 eV and 4.0 at 7.0 eV. For light polarised across c, the ε₂ of the transitions between bands is already over 1 at 0.3 eV, the lowest energy that is looked at, so no onset is given. A clear window, in which it stays under 1 just above the plasmon, is looked for only where the plasmon lies under 5 eV.", "At 633 nm, by axis, ε is −7.1 + 6.7i across c and 11 + 22i along c. Depending on the polarisation, it reflects 65% across c and 51% along c, a contrast of 14 points.", "Between 0.5 and 5 eV, a small sphere of it in water absorbs with its most prominent peak at 3.26 eV, where its cross-section for each volume is 57 μm² per μm³ and ε is −3.1 + 4.4i for the polarisation that absorbs most. By 5 eV that cross-section has risen further, to 77. The sphere's plasmon needs ε₁ near −3.5 and a small ε₂.", "From 1.05 eV to 1.12 eV the crystal is hyperbolic: ε₁ is negative for one polarisation and positive for another, and in both larger in size than ε₂. The loss matters least at 1.10 eV, where ε is −22 + 20i across c and 11 + 9.9i along c. Its lower end is set by the positive ε₁, and just beyond it ε is 8.7 + 8.9i along c. Its upper end is set by the negative ε₁, and just beyond it ε is −19 + 20i across c."]}, "run_times": {"this_property": ["r²SCAN single point with independent-particle optics (6 atoms, 576 k-points, 102 bands, k·p interpolation between the k-points): 69 s on 4 vCPUs (AMD EPYC)."]}}